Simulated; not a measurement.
{"formula": "Ca3PtAl3Ge2", "space_group": "P-62m", "property": "orbital make-up of the electronic states", "method": {"name": "r²SCAN, with Löwdin's projections of the states", "program": "our DFT code", "known_error": "In our tests on 61 crystals, our DFT code and VASP agreed within 0.05 eV on a centre and 1 point on a share nine times in ten, but another choice of orbitals often changes a share by 10 to 60% of itself, and typically moves a centre by 0.1 eV, or by 0.3 for an early metal's d and 0.7 for a metal's p."}, "notes": ["Our DFT code projects the states on free atoms' orbitals, made orthogonal by Löwdin's method, and our own script averages over energy, so counts and shares are approximate.", "A shell's centre is the mean energy of the middle 80% of its filled states, over all its element's atoms, and its marks are the means around their 10% and 90% points. Its count includes its share of the bonds, so a formally empty shell has one too.", "Energies are from the Fermi level, and states are counted down to −12 eV, or −17 for Al 3p, Ge 4s and Ge 4p. A shell may have gaps between its marks, so its centre is a mean and needn't be a level. Weight in a distant band can pull a mark far out, and the centre too.", "Densities of states are of both spins, and are converged to about 5%, except beside narrow peaks and in dips. Those at the Fermi level are averaged over about 0.1 eV, so beside a steep edge they take in its tail.", "The rest of the states lies in shells that aren't named, such as most elements' outer s, or in no orbital, as between the atoms. Most metals' empty p shells aren't projected on, so their neighbours' counts and shares take in part of that weight.", "The empty d shell of Ca is projected on for the shares, and not for the counts.", "The d shell of Ca is wide enough to take in part of the neighbours' states, so its weight at the Fermi level can be too high.", "These states are calculated without spin–orbit coupling, which would split Pt 5d."], "values": {"filled_shells": {"Pt 5d": {"electrons_per_atom": 9.1, "centre_eV": -3.43, "lower_mark_eV": -4.7, "upper_mark_eV": -2.2}, "Al 3p": {"electrons_per_atom": 2.4, "centre_eV": -2.98, "lower_mark_eV": -7.8, "upper_mark_eV": -0.3}, "Ge 4s": {"electrons_per_atom": 1.5, "centre_eV": -8.14, "lower_mark_eV": -9.3, "upper_mark_eV": -3.8}, "Ge 4p": {"electrons_per_atom": 3.6, "centre_eV": -1.9, "lower_mark_eV": -4.6, "upper_mark_eV": -0.5}}, "states_at_the_fermi_level_per_eV_per_atom": 0.31, "mean_states_per_eV_per_atom_in_ranges_from_the_fermi_level": {"−1.5 to 0 eV": 0.54, "−0.3 to 0 eV": 0.61, "0 to 0.3 eV": 0.2, "0 to 1.5 eV": 0.18}, "shares_at_the_fermi_level_percent": {"Al 3p": 33, "Ca 3d": 26, "Ge 4p": 26, "Pt 5d": 3, "Ge 4s": 1, "the rest": 12}, "states_at_the_fermi_level_per_eV_per_atom_of_its_element": {"Ca 3d": 0.24, "Pt 5d": 0.089, "Al 3p": 0.31, "Ge 4s": 0.009, "Ge 4p": 0.36}}, "structure": {"cell": {"a": 6.96, "c": 4.338}, "sites": [["Ca", "3f", 0.4254, 0, 0], ["Pt", "1a", 0, 0, 0], ["Al", "3g", 0.7699, 0, 0.5], ["Ge", "2d", "1/3", "2/3", 0.5]], "relaxed_in": "r²SCAN", "starting_structure": "a calculated one from the Open Quantum Materials Database"}, "ground_state": {"method": "r²SCAN", "program": "our DFT code", "energy_above_hull_meV_per_atom": 6, "magnetic_order": "none"}, "notes_on_the_results": {"notes": ["Within 1.5 eV of the Fermi level the density of states, per eV and atom and averaged over about 0.1 eV, is highest (0.68) at −0.25 eV. Within 1.5 eV of the Fermi level it is lowest (0.031) at +0.90 eV."]}, "run_times": {"this_property": ["Our DFT code, r²SCAN single point with density of states, 2 runs (9 atoms, 288 k-points, 1,815-point k-mesh for the density of states): 13 to 17 s each on 16 vCPUs (AMD EPYC).", "Of these, the runs added for the analysis of the shells (methods run: r²SCAN) used 3.5 vCPU-minutes.", "Of these, the runs added for the analysis of the Fermi level (methods run: r²SCAN) used 4.5 vCPU-minutes.", "A calculation may also rest on runs that weren't added for it."]}}